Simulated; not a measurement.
{"formula": "Ba8AlSn2", "space_group": "C2/m", "property": "Bader charges", "method": {"name": "r²SCAN, with Bader's analysis of the density", "program": "our DFT code", "known_error": "In our tests on over 100 crystals, our DFT code's and VASP's mean charges of an element differed by 0.01 e in the median, and by about 0.3 e at most, in perchlorates, where our DFT code's match a calculation with all the electrons."}, "notes": ["Sites are numbered by element in the order of the structure's list, and are given only where an element's atoms differ by 0.05 e or more.", "A Bader charge is not an oxidation state: in a salt it's usually smaller, and in an alloy it also counts how the atoms share the space.", "Our own script averages the atoms' charges, and gives any maximum of the density on a bond between two like atoms of a non-metal or metalloid to those atoms.", "Electrons between the atoms, as in an electride, count as an atom's unless the density has a maximum there.", "The values leave out spin–orbit coupling."], "caution": "The crystal's structure or ground state is in some doubt; see the notes after the results.", "structure": {"cell": {"a": 21.688, "b": 5.953, "c": 8.167, "beta": 104.13}, "sites": [["Ba", "4i", 0.0932, 0, 0.4413], ["Ba", "4i", 0.1609, 0, 0.9532], ["Ba", "4i", 0.2921, 0, 0.695], ["Ba", "4i", 0.4682, 0, 0.2025], ["Al", "2a", 0, 0, 0], ["Sn", "4i", 0.3076, 0, 0.2796]], "relaxed_in": "r²SCAN", "starting_structure": "a calculated one from the Alexandria database"}, "values": {"mean_charges_e": {"Ba": 0.87, "Al": -2.42, "Sn": -2.26}, "charges_of_unlike_sites_e": {"Ba1": 0.75, "Ba2": 1.0, "Ba3": 0.91, "Ba4": 0.8}, "mean_basin_volumes_Å3": {"Ba": 39.5, "Al": 67.2, "Sn": 64.2}}, "ground_state": {"method": "r²SCAN", "program": "our DFT code", "energy_above_hull_meV_per_atom": 41, "magnetic_order": "antiferromagnetic"}, "notes_on_the_results": {"notes": ["The remaining notes are on the crystal's structure and ground state.", "DFT often gives a metal weak moments that the real one lacks, so this one's may not be real."]}, "run_times": {"this_property": ["Our DFT code, r²SCAN single point with Bader charges (22 atoms, 100 k-points, spin-polarised): 9.3 min on 16 vCPUs (AMD EPYC).", "Our DFT code, r²SCAN single point with Bader charges (22 atoms, 100 k-points, spin-polarised): 9.2 min on 32 vCPUs (AMD EPYC).", "Our DFT code, r²SCAN single point with Bader charges, with its SCF unconverged (22 atoms, 100 k-points, spin-polarised): 11 min on 16 vCPUs (AMD EPYC).", "Together these used 10 vCPU-hours."]}}